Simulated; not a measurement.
{"formula": "MnNbO3F", "space_group": "P2_1/m", "property": "infrared spectrum", "method": {"name": "r²SCAN+U (U = 1.7 eV on Mn), from the harmonic vibrations at Γ and the Born charges, with those charges from Berry phases, and with the electronic permittivity in HSE06", "program": "dft", "known_error": "In our tests of r²SCAN on 200 measured infrared and Raman lines of 41 crystals, half of the frequencies were within 1.6% and nine in ten within 7%, soft ones worst, but no intensity was compared with a measurement; none of those tests was on a magnet."}, "notes": ["In our tests HSE06's electronic permittivity was 5% below the measured one in MnO, and 7 to 25% below PBEsol+U's in four oxides.", "By symmetry, the optical modes are 12Ag + 6Bg, seen in Raman spectra alone; and 5Au + 10Bu, seen in infrared spectra alone.", "Only a few kinds of bond are examined in naming a mode's motion, so it may also stretch others.", "The magnetic order has less symmetry than the atoms, and the modes are averaged over its domains, so any splitting that it causes is left out.", "The lines are at their harmonic, transverse frequencies. Stability away from Γ wasn't calculated. Intensities are areas, averaged over directions and for a mole of the formula as it's written. A relative one has the largest as 100, and is null where symmetry forbids the line. Brackets give the direction of the field that is absorbed. Only the main shares of the kinetic energy are given.", "The remaining notes are on the crystal's structure and ground state.", "In our tests on oxides of divalent Mn or Ni, the gap in r²SCAN with a U was mostly too narrow, by up to 1.8 eV.", "r²SCAN+U can choose the wrong magnetic order, or give one to a crystal that really has none."], "values": {"infrared_active_lines": 15, "strongest_line_cm-1": 576, "its_intensity_km_per_mol": 1718, "total_intensity_km_per_mol": 5763, "highest_polar_longitudinal_frequency_cm-1": 997, "lines": [{"frequency_cm-1": 88, "symmetry": "Au (∥ b)", "relative_intensity": 4, "raman_active": false, "kinetic_energy": "Mn 70%, Nb 19%"}, {"frequency_cm-1": 94, "symmetry": "Bg", "relative_intensity": null, "raman_active": true, "kinetic_energy": "Mn 91%"}, {"frequency_cm-1": 94, "symmetry": "Ag", "relative_intensity": null, "raman_active": true, "kinetic_energy": "Mn 59%, Nb 25%"}, {"frequency_cm-1": 121, "symmetry": "Bu (⊥ b)", "relative_intensity": 17, "raman_active": false, "kinetic_energy": "Mn 62%, O 21%"}, {"frequency_cm-1": 130, "symmetry": "Ag", "relative_intensity": null, "raman_active": true, "kinetic_energy": "Mn 45%, Nb 29%, O 19%"}, {"frequency_cm-1": 145, "symmetry": "Bg", "relative_intensity": null, "raman_active": true, "kinetic_energy": "Nb 78%, O 20%"}, {"frequency_cm-1": 147, "symmetry": "Ag", "relative_intensity": null, "raman_active": true, "kinetic_energy": "Nb 34%, F 29%, O 24%"}, {"frequency_cm-1": 169, "symmetry": "Bu (⊥ b)", "relative_intensity": 3, "raman_active": false, "kinetic_energy": "O 47%, F 32%, Mn 21%"}, {"frequency_cm-1": 170, "symmetry": "Ag", "relative_intensity": null, "raman_active": true, "kinetic_energy": "F 33%, Nb 29%, O 28%"}, {"frequency_cm-1": 207, "symmetry": "Au (∥ b)", "relative_intensity": 0, "raman_active": false, "kinetic_energy": "O 91%"}, {"frequency_cm-1": 210, "symmetry": "Bg", "relative_intensity": null, "raman_active": true, "kinetic_energy": "O 79%"}, {"frequency_cm-1": 212, "symmetry": "Bu (⊥ b)", "relative_intensity": 2, "raman_active": false, "kinetic_energy": "F 56%, O 26%"}, {"frequency_cm-1": 216, "symmetry": "Au (∥ b)", "relative_intensity": 32, "raman_active": false, "kinetic_energy": "O 73%, Nb 19%"}, {"frequency_cm-1": 238, "symmetry": "Ag", "relative_intensity": null, "raman_active": true, "kinetic_energy": "O 56%, F 28%"}, {"frequency_cm-1": 262, "symmetry": "Bg", "relative_intensity": null, "raman_active": true, "kinetic_energy": "F 49%, O 46%"}, {"frequency_cm-1": 268, "symmetry": "Au (∥ b)", "relative_intensity": 9, "raman_active": false, "kinetic_energy": "F 81%"}, {"frequency_cm-1": 275, "symmetry": "Bu (⊥ b)", "relative_intensity": 11, "raman_active": false, "kinetic_energy": "O 65%, Mn 16%"}, {"frequency_cm-1": 281, "symmetry": "Bg", "relative_intensity": null, "raman_active": true, "kinetic_energy": "O 60%, F 30%"}, {"frequency_cm-1": 307, "symmetry": "Ag", "relative_intensity": null, "raman_active": true, "kinetic_energy": "O 61%, Mn 17%, Nb 15%"}, {"frequency_cm-1": 328, "symmetry": "Bu (⊥ b)", "relative_intensity": 0, "raman_active": false, "kinetic_energy": "Mn 38%, O 29%, Nb 25%"}, {"frequency_cm-1": 337, "symmetry": "Ag", "relative_intensity": null, "raman_active": true, "kinetic_energy": "O 45%, Mn 42%"}, {"frequency_cm-1": 371, "symmetry": "Ag", "relative_intensity": null, "raman_active": true, "kinetic_energy": "F 79%, O 16%"}, {"frequency_cm-1": 387, "symmetry": "Ag", "relative_intensity": null, "raman_active": true, "kinetic_energy": "O 83%"}, {"frequency_cm-1": 390, "symmetry": "Bu (⊥ b)", "relative_intensity": 17, "raman_active": false, "kinetic_energy": "F 49%, O 44%"}, {"frequency_cm-1": 415, "symmetry": "Bu (⊥ b)", "relative_intensity": 22, "raman_active": false, "kinetic_energy": "O 72%"}, {"frequency_cm-1": 440, "symmetry": "Bu (⊥ b)", "relative_intensity": 19, "raman_active": false, "kinetic_energy": "O 75%, Nb 18%"}, {"frequency_cm-1": 484, "symmetry": "Ag", "relative_intensity": null, "raman_active": true, "kinetic_energy": "O 88%"}, {"frequency_cm-1": 576, "symmetry": "Au (∥ b)", "relative_intensity": 100, "raman_active": false, "kinetic_energy": "O 89%", "motion": "stretches Nb–O"}, {"frequency_cm-1": 654, "symmetry": "Bu (⊥ b)", "relative_intensity": 48, "raman_active": false, "kinetic_energy": "O 84%", "motion": "stretches Nb–O"}, {"frequency_cm-1": 676, "symmetry": "Bg", "relative_intensity": null, "raman_active": true, "kinetic_energy": "O 95%", "motion": "stretches Nb–O"}, {"frequency_cm-1": 711, "symmetry": "Ag", "relative_intensity": null, "raman_active": true, "kinetic_energy": "O 86%", "motion": "stretches Nb–O"}, {"frequency_cm-1": 899, "symmetry": "Bu (⊥ b)", "relative_intensity": 51, "raman_active": false, "kinetic_energy": "O 92%", "motion": "stretches Nb–O"}, {"frequency_cm-1": 918, "symmetry": "Ag", "relative_intensity": null, "raman_active": true, "kinetic_energy": "O 88%", "motion": "stretches Nb–O"}]}, "structure": {"cell": {"a": 6.529, "b": 3.695, "c": 6.894, "beta": 111.55}, "sites": [["Mn", "2e", 0.1476, 0.25, 0.2027], ["Nb", "2e", 0.3303, 0.25, 0.783], ["O", "2e", 0.0947, 0.25, 0.8808], ["O", "2e", 0.1954, 0.25, 0.5087], ["O", "2e", 0.5757, 0.25, 0.14], ["F", "2e", 0.6493, 0.25, 0.7556]], "relaxed_in": "r²SCAN+U (U = 1.7 eV on Mn)", "starting_structure": "a calculated one from the Open Quantum Materials Database"}, "ground_state": {"method": "r²SCAN+U", "program": "dft", "energy_above_hull_meV_per_atom": 35, "magnetic_order": "antiferromagnetic"}, "notes_on_the_results": {"notes": ["The Born charges, as means over directions and each element's atoms, are 2.68 for Mn, 5.58 for Nb, −2.26 for O and −1.47 for F. A line's dipole needn't follow from the mean Born charges, since their principal values run from −5.16 to −0.84 for O and from −2.19 to −0.78 for F.", "The remaining notes are on the crystal's structure and ground state.", "The crystal's relaxation began in space group P-1 with 12 atoms in the primitive cell, and ended within 0.03 Å of the higher symmetry of space group P2_1/m."]}, "run_times": {"this_property": ["r²SCAN+U finite-difference Γ-point phonons with their ground state (24 atoms, 48 k-points, spin-polarised): 14 min on 16 vCPUs (Intel Xeon).", "r²SCAN+U single point with Berry-phase polarisation, 37 runs (24 atoms, 96 k-points, spin-polarised): 15 s to 2.6 min each on 16 vCPUs, summing to 33 min.", "HSE06 single point (24 atoms, 16 k-points, spin-polarised): 61 s on 16 vCPUs (Intel Xeon).", "HSE06 DFPT permittivity and Born charges with their ground state (24 atoms, 16 k-points, further k-points of its own for the field's response, spin-polarised): 3.3 min on 32 vCPUs (AMD EPYC).", "Together these used 15 vCPU-hours."]}}